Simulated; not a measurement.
{"formula": "BaCa6Mg", "space_group": "R-3m", "property": "Bader charges", "method": {"name": "r²SCAN, with Bader's analysis of the density", "program": "our DFT code", "known_error": "In our tests on over 100 crystals, our DFT code's and VASP's mean charges of an element differed by 0.01 e in the median, and by about 0.3 e at most, in perchlorates, where our DFT code's match a calculation with all the electrons."}, "notes": ["Sites are numbered by element in the order of the structure's list, and are given only where an element's atoms differ by 0.05 e or more.", "A Bader charge is not an oxidation state: in a salt it's usually smaller, and in an alloy it also counts how the atoms share the space.", "Our own script averages the atoms' charges, and gives any maximum of the density on a bond between two like atoms of a non-metal or metalloid to those atoms.", "Electrons between the atoms, as in an electride, count as an atom's unless the density has a maximum there."], "values": {"mean_charges_e": {"Ba": 0.54, "Ca": 0.29, "Mg": -2.3}, "charges_of_unlike_sites_e": {"Ca1": 0.99, "Ca2": -0.09, "Ca3": -0.02}, "mean_basin_volumes_Å3": {"Ba": 42.0, "Ca": 37.3, "Mg": 73.4}}, "structure": {"cell": {"a": 6.208, "c": 30.473}, "sites": [["Ba", "3a", 0, 0, 0], ["Ca", "6c", 0, 0, 0.1319], ["Ca", "6c", 0, 0, 0.2526], ["Ca", "6c", 0, 0, 0.3852], ["Mg", "3b", 0, 0, 0.5]], "relaxed_in": "r²SCAN", "starting_structure": "a calculated one from the Alexandria database"}, "ground_state": {"method": "r²SCAN", "program": "our DFT code", "energy_above_hull_meV_per_atom": 73, "magnetic_order": "none"}, "run_times": {"this_property": ["Our DFT code, r²SCAN single point with Bader charges (8 atoms, 256 k-points): 19 s on 4 vCPUs (AMD EPYC)."]}}